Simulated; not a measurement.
{"material": "amorphous Ge₃₁Se₅₇S₁₂", "nominal_atomic_percent": {"Ge": 31.0, "S": 12.0, "Se": 57.0}, "how_its_cells_were_made": "A learned potential (a NEP) cooled 6 melts of about 100 atoms (starting temperature 1200 K) at 0.7 K/ps, under 0.3 GPa, and another, PET-MAD, annealed them. VASP, in r²SCAN+rVV10 without spin, then relaxed each glass's atoms and volume at 0 K. The melts were cooled under a load, which was chosen to bring six trial glasses near their measured densities. So fast a quench leaves more disorder than a real glass has, and the composition may really crystallise or unmix.", "cell": "Number 5 of 6. One cell's values scatter about the glass's.", "atoms_in_the_cell": {"Ge": 31, "S": 12, "Se": 57}, "structure": {"method": "A learned potential's quench, last relaxed in r²SCAN+rVV10 by our DFT code.", "cubic_cell_side_angstrom": 14.432, "positions_angstrom": {"Ge": [[7.3, 9.28, 5.06], [3.32, 10.61, 9.64], [4.54, 7.27, 3.69], [5.27, 14.19, 3.03], [0.47, 14.35, 13.58], [3.71, 5.59, 12.28], [13.14, 9.87, 0.21], [12.92, 3.38, 4.1], [8.36, 3.69, 13.94], [1.71, 4.68, 14.32], [10.29, 8.08, 3.5], [8.49, 11.27, 11.03], [7.75, 0.58, 9.89], [4.18, 10.83, 4.04], [5.52, 2.38, 4.57], [11.04, 4.78, 11.74], [1.61, 13.36, 10.98], [9.81, 12.32, 3.12], [5.22, 2.88, 8.2], [14.02, 13.57, 8.07], [13.09, 5.3, 8.81], [12.51, 12.68, 1.14], [6.79, 4.47, 2.1], [11.4, 5.47, 5.62], [8.13, 3.99, 9.96], [14.31, 2.0, 7.02], [10.48, 10.65, 6.13], [12.75, 7.97, 11.25], [5.96, 9.87, 12.05], [14.31, 2.77, 1.17], [2.71, 9.19, 7.14]], "S": [[11.38, 6.24, 7.71], [6.23, 0.3, 4.98], [1.4, 9.84, 8.84], [12.27, 2.88, 2.04], [10.97, 8.87, 10.15], [14.39, 11.42, 1.25], [1.28, 4.31, 2.04], [11.19, 3.24, 5.51], [4.67, 9.7, 8.12], [14.16, 7.02, 9.78], [9.58, 6.34, 4.74], [8.75, 14.21, 2.21]], "Se": [[12.19, 10.69, 7.83], [12.56, 14.07, 13.6], [4.53, 9.22, 2.33], [9.23, 5.91, 10.72], [4.26, 1.92, 2.63], [2.54, 6.85, 6.75], [6.19, 11.38, 5.17], [2.18, 10.55, 5.29], [2.09, 6.86, 13.47], [10.58, 10.38, 11.79], [3.61, 9.77, 11.85], [7.16, 9.58, 10.02], [1.14, 1.16, 11.65], [8.19, 8.99, 2.87], [13.41, 7.93, 1.57], [0.22, 1.91, 4.67], [6.35, 8.05, 13.54], [7.34, 3.93, 4.33], [6.69, 4.75, 8.27], [14.01, 9.64, 12.37], [8.79, 9.14, 6.9], [13.66, 11.9, 6.43], [6.87, 1.0, 12.09], [3.52, 12.97, 9.62], [3.97, 3.15, 6.22], [1.1, 0.73, 1.29], [6.75, 3.37, 11.93], [8.35, 5.71, 0.76], [12.1, 6.48, 12.96], [9.52, 12.7, 5.62], [6.1, 0.66, 8.19], [13.37, 5.71, 4.36], [7.06, 11.85, 12.83], [3.74, 3.65, 13.64], [11.81, 9.61, 4.39], [3.69, 2.79, 10.01], [2.81, 4.95, 10.14], [1.77, 12.4, 13.14], [0.39, 4.28, 7.56], [10.47, 2.97, 13.2], [14.25, 3.58, 13.39], [6.86, 13.29, 1.54], [6.92, 2.41, 0.86], [11.01, 10.87, 0.54], [5.84, 6.56, 11.8], [9.47, 2.15, 9.45], [12.39, 0.88, 7.79], [11.2, 7.15, 1.51], [1.54, 0.44, 7.66], [11.95, 13.64, 3.15], [2.32, 6.79, 4.45], [3.37, 12.78, 2.94], [13.97, 12.48, 10.16], [4.74, 5.63, 1.93], [9.08, 13.07, 9.58], [12.42, 3.57, 10.26], [5.86, 7.47, 5.64]]}}, "density": {"method": "The volume that VASP's r²SCAN+rVV10 gave after the learned potential's quench.", "known_error": "It was about 4% under the measured density in 32 chalcogenide glasses and films.", "g_per_cm3": 3.94}, "thermal_conductivity": {"method": "Calculated by the harmonic theory of Allen and Feldman, in r²SCAN+rVV10 without spin, by our plane-wave PAW DFT code. That relaxed the cell's atoms again at its volume, to 0.003 eV/Å, and found its force constants by perturbation theory, at 300 eV and Γ. They were interpolated to 4×4×4 wavevectors, with the long-ranged forces of the Born charges. A mode's diffusivity sums its couplings to the others by the heat flux, and we gave that sum's delta function a Gaussian's standard deviation of 0.45 meV, which is four spacings of the lower half of the modes. The modes have Bose–Einstein statistics, and the structure is frozen at every temperature. Anharmonicity, the long free paths of sound waves, any electrons' heat and a film's interfaces are left out.", "known_error": "It usually reads low, and it failed its check on changes. For about 35 chalcogenide glasses and films at room temperature, it gave a median of about 0.75 of the measured value, and 0.6 to 1.15 for eight in ten. Most bulk selenides read about 0.7, as did Ge₂Sb₂Te₅, the best-measured film, while one laboratory's films and two Te-rich glasses mostly read high. It followed the changes among bulk Ge–Ga–Se glasses, but among like tellurides it did worse than assuming none. Other temperatures are unchecked, and many such glasses soften or crystallise below 600 K.", "at_300_k_w_per_m_k": 0.16, "along_x_y_and_z_at_300_k_w_per_m_k": [0.111, 0.178, 0.191], "by_temperature_w_per_m_k": {"100 K": 0.14, "150 K": 0.151, "200 K": 0.156, "250 K": 0.158, "300 K": 0.16, "400 K": 0.161, "500 K": 0.162, "600 K": 0.163}}, "dielectric_response": {"method": "Perturbation theory in r²SCAN+rVV10 by our DFT code, on one shifted k-point, with the ions' part from the harmonic modes at Γ. One soft mode can dominate that part in a cell.", "known_error": "These weren't checked against measurements, and defect levels in a quenched cell's gap can inflate them. In 99 chalcogenide cells the electronic constant was a median 6% above that of a method in VASP, and the static one 9%. In this cell, the program warned that the k-points may be too few for this response.", "electronic_dielectric_constant": 5.93, "static_dielectric_constant": 7.96, "mean_born_charges_e": {"Ge": 2.38, "S": -1.39, "Se": -1.0}}, "run_times": ["r²SCAN+rVV10 relaxation, perturbation theory with a field and Allen–Feldman sums in our DFT code (100 atoms): 1,075 s on 16 vCPUs (AMD EPYC)."]}